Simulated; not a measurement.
{"formula": "Sr3CaI8", "space_group": "R-3m", "property": "effective masses", "method": {"name": "r²SCAN+rVV10 without spin–orbit coupling or phonons, as the bare bands' conductivity masses, averaged over each edge's carriers at 300 K", "program": "The DFT code and BoltzTraP2 26.3.1", "known_error": "In our tests against HSE06 with spin–orbit coupling, r²SCAN's mean masses were 8% off for the electrons of 12 semiconductors and 13% off for the holes of nine, which were mostly too light."}, "notes": ["A carrier's mass is the harmonic mean over directions.", "The distance to the next band is the least at one k-point, among the states within 0.1 eV of the edge.", "Spin–orbit coupling on its heavy atoms can change the masses markedly.", "The remaining notes are on the crystal's structure and ground state.", "The gap of a halide in r²SCAN+rVV10 is typically 25 to 35% too narrow, by our tests.", "With spin–orbit coupling a gap in r²SCAN+rVV10 is usually too narrow, so it needn't be nearer the real one than the gap without."], "caution": "The crystal's structure or ground state is in some doubt; see the notes after the results.", "values": {"electron_mass_mₑ": 0.67, "electron_masses_by_direction_mₑ": {"in the ab plane": 0.59, "along c": 0.9}, "electron_density_of_states_mass_mₑ": 0.65, "effective_density_of_conduction_states_at_300_K_per_cm3": 1.3e+19, "conduction_bottom_at": "Γ", "distance_to_the_next_conduction_band_eV": 0.08, "hole_mass_mₑ": 0.95, "hole_masses_by_direction_mₑ": {"in the ab plane": 1.8, "along c": 0.49}, "hole_density_of_states_mass_mₑ": 1.1, "effective_density_of_valence_states_at_300_K_per_cm3": 2.9e+19, "valence_top_at": "Γ", "distance_to_the_next_valence_band_eV": 0.27}, "structure": {"cell": {"a": 9.376, "c": 20.917}, "sites": [["Sr", "9d", 0.5, 0, 0.5], ["Ca", "3b", 0, 0, 0.5], ["I", "6c", 0, 0, 0.2535], ["I", "18h", 0.1605, 0.8395, 0.5851]], "relaxed_in": "r²SCAN+rVV10", "starting_structure": "a calculated one from the Alexandria database"}, "ground_state": {"method": "r²SCAN+rVV10", "program": "dft", "energy_above_hull_meV_per_atom": 14, "magnetic_order": "none"}, "notes_on_the_results": {"notes": ["The remaining notes are on the crystal's structure and ground state.", "Learned potentials relaxed some other structures of this formula and put them higher, and DFT didn't calculate them, so one may still be lower."]}, "run_times": {"this_property": ["r²SCAN+rVV10 single point with band energies (12 atoms, 3×3×3 k-mesh, bands at 16 k-points): 25 s on 4 vCPUs (Intel Xeon).", "r²SCAN+rVV10 single point with band energies, 4 runs (12 atoms, 3×3×3 k-mesh): from 26 s (bands at 173 k-points) to 49 s (bands at 320 k-points) on 16 vCPUs (Intel Xeon), summing to 2.5 min.", "BoltzTraP2, band interpolation and Boltzmann transport (12 atoms, 6 bands, 256 irreducible k-points): 3 s on 4 vCPUs (AMD EPYC).", "Together these used 41 vCPU-minutes."]}}